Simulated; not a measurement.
{"formula": "Ba3P2S8", "space_group": "R-3m", "property": "phonon spectrum", "method": {"name": "harmonic phonons by finite displacements in r²SCAN+rVV10", "program": "Our DFT code for the forces and phonopy 4.13 for the interpolation, with our own scripts for the force constants and sums", "known_error": "In our tests of r²SCAN, 11 of 136 crystals with a measured structure had an imaginary mode, and in 7 crystals whose lowest mode was at 20i to 73i cm⁻¹, VASP's lay within 9 cm⁻¹ of it."}, "notes": ["The force constants are from frozen waves at 4 distinct wavevectors, on a superlattice that is at least 13 Å across.", "The LO–TO splitting is from Born charges and ε∞ found by perturbation theory in our DFT code with r²SCAN.", "The optical frequencies at Γ are without the shift of the longitudinal modes.", "The zone's boundary is listed only where a wave doubles the cell.", "The dispersion's lines are in the reciprocal axes of the conventional cell, and run from Γ up to the wave that doubles the primitive cell. A point with * is interpolated, which is least sure for the lowest branches, and can make a real mode imaginary. At ζ = 0 the longitudinal modes have their shift for that direction.", "A negative frequency is an imaginary one.", "Wavevectors q are in the reciprocal axes of the conventional cell.", "The remaining notes are on the crystal's structure and ground state.", "The gap in r²SCAN+rVV10 is typically 20 to 30% too narrow, by our tests."], "caution": "Some of these results are doubtful; see the notes after them.", "values": {"has_imaginary_modes": true, "most_imaginary_frequency_cm-1": -35, "most_imaginary_at": "q = (0, 0, 3/2)", "highest_frequency_cm-1": 606, "optical_frequencies_at_gamma_cm-1": [-29, -29, 60, 60, 65, 65, 75, 76, 93, 96, 99, 99, 120, 120, 128, 128, 132, 135, 192, 192, 204, 204, 254, 254, 255, 255, 280, 290, 445, 446, 546, 546, 549, 549, 568, 571], "highest_longitudinal_frequency_at_gamma_cm-1": 606, "frequencies_at_zone_boundary_cm-1": {"q = (0, 0, 3/2)": [-35, -35, 32, 32, 41, 41, 69, 72, 72, 76, 86, 90, 96, 103, 103, 120, 120, 127, 127, 129, 157, 189, 189, 207, 207, 253, 253, 254, 254, 284, 293, 445, 446, 544, 544, 551, 551, 571, 606], "q = (1/2, 0, 1/2)": [20, 30, 39, 59, 59, 63, 72, 76, 76, 97, 97, 101, 102, 111, 113, 120, 128, 140, 142, 158, 169, 181, 196, 198, 215, 248, 249, 267, 270, 274, 280, 437, 438, 534, 542, 551, 554, 570, 581], "q = (0, 1/2, 1)": [22, 31, 38, 58, 61, 63, 68, 72, 90, 95, 97, 101, 103, 113, 114, 120, 126, 139, 141, 160, 166, 180, 198, 202, 211, 248, 249, 267, 271, 274, 280, 437, 438, 537, 540, 550, 559, 567, 582]}, "dispersion_cm-1": {"(ζ, 0, 0)": {"ζ = 0": [-29, 0, 0, 0, 29, 60, 60, 65, 74, 75, 76, 93, 97, 99, 99, 120, 128, 128, 132, 135, 152, 192, 192, 204, 204, 254, 254, 255, 256, 280, 290, 445, 446, 546, 546, 549, 568, 571, 584], "ζ = 3/4*": [-21, 35, 35, 48, 53, 60, 69, 71, 79, 79, 91, 93, 105, 108, 111, 119, 124, 133, 133, 145, 151, 187, 194, 204, 211, 251, 253, 261, 265, 274, 286, 440, 443, 539, 546, 552, 559, 566, 589], "ζ = 1*": [-33, -33, 24, 24, 47, 47, 55, 71, 71, 76, 82, 96, 98, 102, 102, 120, 120, 127, 127, 130, 159, 189, 189, 206, 206, 253, 253, 255, 255, 283, 292, 445, 446, 545, 545, 550, 550, 571, 606], "ζ = 3/2": [22, 31, 38, 58, 61, 63, 68, 72, 90, 95, 97, 101, 103, 113, 114, 120, 126, 139, 141, 160, 166, 180, 198, 202, 211, 248, 249, 267, 271, 274, 280, 437, 438, 537, 540, 550, 559, 567, 582]}, "(ζ, ζ, 0)": {"ζ = 0": [-29, 0, 0, 0, 29, 60, 60, 65, 74, 75, 76, 93, 97, 99, 99, 120, 128, 128, 132, 135, 152, 192, 192, 204, 204, 254, 254, 255, 256, 280, 290, 445, 446, 546, 546, 549, 568, 571, 584], "ζ = 1/3*": [21, 27, 36, 60, 66, 71, 78, 78, 87, 89, 91, 95, 106, 114, 126, 128, 137, 140, 141, 152, 153, 190, 192, 205, 210, 261, 261, 262, 263, 267, 277, 436, 436, 541, 542, 556, 558, 566, 569], "ζ = 1/2": [22, 31, 38, 58, 61, 63, 68, 72, 90, 95, 97, 101, 103, 113, 114, 120, 126, 139, 141, 160, 166, 180, 198, 202, 211, 248, 249, 267, 271, 274, 280, 437, 438, 537, 540, 550, 559, 567, 582]}, "(0, 0, ζ)": {"ζ = 0": [-29, -29, 0, 0, 0, 60, 60, 65, 65, 75, 76, 97, 99, 99, 102, 120, 120, 128, 128, 135, 165, 192, 192, 204, 204, 254, 254, 255, 255, 282, 290, 445, 446, 546, 546, 549, 549, 571, 606], "ζ = 3/4*": [-32, -32, 19, 19, 43, 52, 52, 70, 70, 76, 80, 96, 100, 101, 101, 120, 120, 128, 128, 131, 161, 190, 190, 206, 206, 254, 254, 255, 255, 282, 292, 445, 446, 545, 545, 550, 550, 571, 606], "ζ = 3/2": [-35, -35, 32, 32, 41, 41, 69, 72, 72, 76, 86, 90, 96, 103, 103, 120, 120, 127, 127, 129, 157, 189, 189, 207, 207, 253, 253, 254, 254, 284, 293, 445, 446, 544, 544, 551, 551, 571, 606]}}, "density_of_states": {"bin_width_cm-1": 40, "percent_of_modes": [7, 14, 16, 14, 6, 5, 13, 2, 0, 0, 3, 2, 0, 10, 6, 0], "percent_imaginary": 1.2}, "mean_frequency_cm-1": null, "zero_point_energy_meV_per_atom": null, "vibrational_entropy_J_per_K_mol_atoms": null, "isochoric_heat_capacity_J_per_K_mol_atoms": null}, "structure": {"cell": {"a": 6.585, "c": 26.016}, "sites": [["Ba", "3a", 0, 0, 0], ["Ba", "6c", 0, 0, 0.2129], ["P", "6c", 0, 0, 0.4093], ["S", "6c", 0, 0, 0.3316], ["S", "18h", 0.1644, 0.8356, 0.1019]], "relaxed_in": "r²SCAN+rVV10", "starting_structure": "a calculated one from the Open Quantum Materials Database"}, "ground_state": {"method": "r²SCAN+rVV10", "program": "our DFT code", "energy_above_hull_meV_per_atom": 41, "magnetic_order": "none"}, "notes_on_the_results": {"notes": ["There are imaginary modes at 2 of the 4 wavevectors that were calculated. The lowest calculated mode is 35i cm⁻¹ at q = (0, 0, 3/2). It has 61% of its kinetic energy on S and 36% on Ba, and moves the atoms mostly perpendicular to c. S moves furthest. So the crystal would distort at 0 K, unless zero-point motion prevents it. Heat can make such a structure stable, which harmonic phonons can't show.", "The sums over the modes don't count as values, since they need every mode to be real. With every imaginary mode, which is 1.2% of all, taken as a real one of the same size, the sums over the zone give a mean frequency of 218 cm⁻¹, a zero-point energy of 40.6 meV per atom, and at 298 K an entropy of 33.9 and a heat capacity of 22.0 J/(K·mol of atoms). The lowest gap in the spectrum runs from 169 to 180 cm⁻¹.", "The remaining notes are on the crystal's structure and ground state.", "The crystal lies 41 meV per atom above another structure of this formula, one from the Materials Project in space group P2_1/c."]}, "run_times": {"this_property": ["Our DFT code, r²SCAN+rVV10 single point (13 atoms, 128 k-points): 19 s on 4 vCPUs (Intel Xeon).", "Our DFT code, r²SCAN+rVV10 single point, 44 runs: from 9 s (13 atoms, 128 k-points) to 52 s (26 atoms, 64 k-points) on 16 vCPUs, summing to 19 min.", "Our DFT code, r²SCAN DFPT permittivity and Born charges with their ground state (13 atoms, 49 k-points, further k-points of its own for the field's response): 25 s on 16 vCPUs (Intel Xeon).", "phonopy, phonon spectrum and thermal properties from given force constants (13 atoms): 3 s on 4 vCPUs (AMD EPYC).", "phonopy, phonon density of states from given force constants (13 atoms): 2 s on 4 vCPUs (AMD EPYC).", "phonopy, phonon dispersion from given force constants (13 atoms): 2 s on 4 vCPUs (AMD EPYC).", "Together these used 5.2 vCPU-hours."]}}